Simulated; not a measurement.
{"formula": "CuNiFeF6", "space_group": "P4_2nm", "property": "effective masses", "method": {"name": "r²SCAN+U without spin–orbit coupling or phonons, as the bare bands' conductivity masses, averaged over each edge's carriers at 300 K", "program": "The DFT code and BoltzTraP2 26.3.1"}, "notes": ["A carrier's mass is the harmonic mean over directions.", "The distance to the next band is the least at one k-point, among the states within 0.1 eV of the edge.", "A density-of-states mass is that of one band with both spins which would hold as many carriers.", "The moments are held in their order, which a real crystal may have lost at 300 K. Another order, even of nearly the same energy, can halve or double a heavy mass.", "These masses can depend strongly on the U, and with the same U two codes differed by a quarter in one of our tests. Real carriers in such a crystal may hop as small polarons, which are left out.", "Coordinates of k are in the reciprocal axes of the conventional cell.", "The remaining notes are on the crystal's structure and ground state.", "r²SCAN+U can choose the wrong magnetic order, or give one to a crystal that really has none."], "caution": "Some of these results are doubtful; see the notes after them.", "values": {"electron_mass_mₑ": 6.7, "electron_masses_by_direction_mₑ": {"in the ab plane": 9.5, "along c": 4.2}, "electron_density_of_states_mass_mₑ": 5.6, "effective_density_of_conduction_states_at_300_K_per_cm3": 3.3e+20, "conduction_bottom_at": "A", "distance_to_the_next_conduction_band_of_its_spin_eV": 0.0, "distance_to_the_conduction_bottom_of_the_other_spin_eV": 2.52, "hole_mass_mₑ": 10, "hole_masses_by_direction_mₑ": {"in the ab plane": 12, "along c": 8.2}, "hole_density_of_states_mass_mₑ": 12, "effective_density_of_valence_states_at_300_K_per_cm3": 1.1e+21, "valence_top_at": "near k = (0.48, 0.18, 0.5)", "distance_to_the_next_valence_band_of_its_spin_eV": 0.0, "distance_to_the_valence_top_of_the_other_spin_eV": 1.22}, "structure": {"cell": {"a": 4.628, "c": 9.636}, "sites": [["Cu", "2a", 0, 0, 0], ["Ni", "2a", 0, 0, 0.3343], ["Fe", "2a", 0, 0, 0.6677], ["F", "4c", 0.2028, 0.2028, 0.497], ["F", "4c", 0.1978, 0.1978, 0.1735], ["F", "4c", 0.2007, 0.2007, 0.8323]], "relaxed_in": "r²SCAN+U (U = 2.4 eV on Ni and 2.5 eV on Fe)", "starting_structure": "a calculated one from the Alexandria database"}, "ground_state": {"method": "r²SCAN+U", "program": "dft", "energy_above_hull_meV_per_atom": 29, "magnetic_order": "ferrimagnetic"}, "notes_on_the_results": {"notes": ["The gap of these bands, 0.29 eV, is well under HSE06's, 1.27, but HSE06 can overstate the gaps of such compounds, so either may be the nearer.", "The real crystal may be a metal, without these band edges.", "The remaining notes are on the crystal's structure and ground state.", "The crystal has moments on Cu, which has no U, and in our tests on such compounds so narrow a gap in r²SCAN+U was typically a seventh of HSE06's."], "on_the_method": {"known_error": "We have no test on magnets or on bands as narrow as its electrons' and holes', whose masses depend strongly on the functional and the U, and whose real carriers often hop as small polarons."}}, "run_times": {"this_property": ["r²SCAN+U single point with band energies, 6 runs (18 atoms, 200 k-points, spin-polarised): from 18 s (bands at 2 k-points) to 86 s (bands at 320 k-points) on 16 vCPUs (AMD EPYC), summing to 5.0 min.", "BoltzTraP2, band interpolation and Boltzmann transport (18 atoms, 4 bands, 278 irreducible k-points): 5 s on 4 vCPUs (AMD EPYC).", "Together these used 81 vCPU-minutes."]}}